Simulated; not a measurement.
{"formula": "Cd3SiO5", "space_group": "P4/nmm", "property": "effective masses", "method": {"name": "r²SCAN without spin–orbit coupling or phonons, as the bare bands' conductivity masses, averaged over each edge's carriers at 300 K", "program": "The DFT code and BoltzTraP2 26.3.1", "known_error": "In our tests against HSE06 with spin–orbit coupling, r²SCAN's mean masses were 8% off for the electrons of 12 semiconductors and 13% off for the holes of nine, which were mostly too light."}, "notes": ["A carrier's mass is the harmonic mean over directions.", "The distance to the next band is the least at one k-point, among the states within 0.1 eV of the edge.", "The remaining notes are on the crystal's structure and ground state.", "The gap of an oxide of Zn, Cd, In or tetravalent Sn in r²SCAN is often half the real one."], "structure": {"origin_choice": 2, "cell": {"a": 6.827, "c": 4.997}, "sites": [["Cd", "2c", 0.25, 0.25, 0.4647], ["Cd", "4d", 0, 0, 0], ["Si", "2b", 0.75, 0.25, 0.5], ["O", "2c", 0.25, 0.25, 0.8938], ["O", "8i", 0.25, 0.5607, 0.3008]], "relaxed_in": "r²SCAN", "starting_structure": "a calculated one from the Materials Project"}, "values": {"electron_mass_mₑ": 0.29, "electron_masses_by_direction_mₑ": {"in the ab plane": 0.29, "along c": 0.27}, "electron_density_of_states_mass_mₑ": 0.28, "effective_density_of_conduction_states_at_300_K_per_cm3": 3.7e+18, "conduction_bottom_at": "Γ", "distance_to_the_next_conduction_band_eV": 3.28, "hole_mass_mₑ": 1.7, "hole_masses_by_direction_mₑ": {"in the ab plane": 1.4, "along c": 3.0}, "hole_density_of_states_mass_mₑ": 3.1, "effective_density_of_valence_states_at_300_K_per_cm3": 1.4e+20, "valence_top_at": "Γ", "distance_to_the_next_valence_band_eV": 0.0}, "ground_state": {"method": "r²SCAN", "program": "dft", "energy_above_hull_meV_per_atom": 1, "magnetic_order": "none"}, "notes_on_the_results": {"notes": ["Two bands meet at the valence top."]}, "run_times": {"this_property": ["r²SCAN single point with band energies (18 atoms, 48 k-points, bands at 36 k-points): 24 s on 4 vCPUs (AMD EPYC).", "r²SCAN single point with band energies, 5 runs (18 atoms, 48 k-points): from 8 s (bands at 52 k-points) to 15 s (bands at 320 k-points) on 16 vCPUs (AMD EPYC), summing to 61 s.", "BoltzTraP2, band interpolation and Boltzmann transport (18 atoms, 7 bands, 486 irreducible k-points): 11 s on 4 vCPUs (Intel Xeon).", "Together these used 19 vCPU-minutes."]}}